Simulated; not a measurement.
{"formula": "Ca3CoScO6", "space_group": "R-3c", "property": "electric field gradients and quadrupole couplings", "method": {"name": "r²SCAN+U (U = 2.3 eV on Co)", "program": "dft", "known_error": "In our tests on 74 crystals, none a known magnet or with a U, 83 quadrupole couplings lay typically 10% from the measured ones, but small ones can be far off, and in four salts with nearly degenerate d orbitals Fe's Mössbauer splittings were mostly 1.6 to 3 times too large."}, "notes": ["The gradients are for atoms at rest. Vzz is the tensor's principal value of largest size. A coupling is the size of eQVzz/h, for the isotope's tabulated quadrupole moment Q (Stone, IAEA, INDC(NDS)-0833, 2021).", "The remaining notes are on the crystal's structure and ground state.", "In a compound of low-spin Fe, Co or Ni without moments, the gap in r²SCAN+U can be too wide as well as too narrow."], "values": {"sites": {"Ca": {"Vzz_1e21_V_per_m2": 1.84, "asymmetry": 0.45, "isotope": "43Ca", "quadrupole_coupling_size_MHz": 1.81, "highest_NQR_line_MHz": 0.38}, "Co": {"Vzz_1e21_V_per_m2": 0.77, "asymmetry": 0.0, "isotope": "59Co", "quadrupole_coupling_size_MHz": 7.82, "highest_NQR_line_MHz": 1.67}, "Sc": {"Vzz_1e21_V_per_m2": -6.43, "asymmetry": 0.0, "Vzz_axis": "along c", "isotope": "45Sc", "quadrupole_coupling_size_MHz": 34.2, "highest_NQR_line_MHz": 7.33}, "O": {"Vzz_1e21_V_per_m2": 6.0, "asymmetry": 0.22, "isotope": "17O", "quadrupole_coupling_size_MHz": 3.72, "highest_NQR_line_MHz": 1.1}}}, "structure": {"cell": {"a": 9.146, "c": 10.512}, "sites": [["Ca", "18e", 0.3682, 0, 0.25], ["Co", "6b", 0, 0, 0], ["Sc", "6a", 0, 0, 0.25], ["O", "36f", 0.0232, 0.178, 0.3881]], "relaxed_in": "r²SCAN+U (U = 2.3 eV on Co)", "starting_structure": "a calculated one from the Materials Project"}, "ground_state": {"method": "r²SCAN+U", "program": "dft", "energy_above_hull_meV_per_atom": 0, "magnetic_order": "none"}, "run_times": {"this_property": ["r²SCAN+U single point with electric field gradients (22 atoms, 175 k-points): 25 s on 4 vCPUs (Intel Xeon)."]}}